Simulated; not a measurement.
{"material": "amorphous Zr₀.₆Zn₀.₄O₁.₆ on GaN", "family": "amorphous insulators on GaN and silicon carbide", "design": {"channel": "GaN", "host": "Zr", "guest": "Zn", "share": 0.4, "nitrogen": 0}, "what": "one periodic stack of amorphous Zr₀.₆Zn₀.₄O₁.₆ and GaN(0001), with two interfaces", "formula": "Ga120Zn18Zr27H18N120O81", "method": "Quenched from the melt with the learned potential PET-MAD, and partly relaxed in r²SCAN with the channel's inner planes held. The barriers use this stack's line-up, HSE06 edges for the channel, and dielectric-dependent PBE0 edges for the vibrating glass. The channel is two mirrored halves, whose backs are capped with hydrogen and face each other across a gap.", "check_against_measurements": {"summary": "Barriers for holes were compared with 18 photoemission values from three groups, mostly of simple oxides on GaN. A change of insulator within one group's values was 0.63 eV off, against 1.03 eV for predicting no change, but among the metal oxides alone it was hardly better than predicting no change. Barriers for electrons failed the same check (1.6 eV off, no better than no change), and oxynitrides, the interface's own dipole and the other properties are unchecked.", "properties": {"barrier for holes": {"bar": "missed, with an error in a change of 0.63 eV, where 0.5 was allowed and predicting no change gives 1.03", "least_change_taken_as_resolved": "0.65 eV"}}, "failed": {"barrier for electrons": "an error in a change of 1.63 eV, against a bar of 0.50 and 1.60 for predicting no change"}}, "known_limit": "Against 12 measured cases on GaN and SiC, ten of this method's conduction edges were within about 0.8 eV, as often high as low. MgO's was about 3 eV too low, and that of an oxide of Al and Ti 1.5 eV too high. So a change in the barrier for electrons between insulators was no better than predicting none.", "caveats": ["By our own rule, a cell is partly crystallised if its cations' strongest Bragg peak is over half a perfect crystal's. Glassy ones have 0.15 to 0.4 of it, and some lie between.", "The hybrid's gaps of these glasses can miss those of real films by about 2 eV either way. Silica's is 9.9 eV against a measured 8.9 (Afanas'ev and Stesmans, 2000), and MgO's barriers on GaN are 2.3 eV for holes and 0.1 for electrons, against a measured 1.2 and 2.8 (Supardan and colleagues, 2019)."], "against_photoemission": "This very pair wasn't compared. In the check's ZrO₂ on GaN, the insulator's conduction edge over the channel's valence edge is 0.32 eV below one group's measured value, and the barrier for holes is 0.75 eV above one group's measured value. This design may miss by another amount.", "quench_ps": 14.1, "partly_crystallised": false, "strongest_bragg_peak_of_the_cations": 0.237, "barriers_ev": {"electrons": 1.241, "holes": 0.891}, "r2scan_gap_at_one_k_point_ev": 2.322, "largest_force_left_ev_angstrom": 0.115, "structure_from_learned_potential": {"lattice_angstrom": [[9.567, 5.524, 0.0], [-9.567, 5.524, 0.0], [0.0, 0.0, 46.503]], "sites_fractional": [["Ga", 0.0021, 0.5032, 0.5997], ["Ga", 0.1706, 0.8323, 0.6013], ["Ga", 0.0002, 0.9985, 0.6044], ["Ga", 0.1691, 0.332, 0.6042], ["Ga", 0.3345, 0.6674, 0.6036], ["Ga", 0.3325, 0.1673, 0.6021], ["Ga", 0.4995, 0.5041, 0.6037], ["Ga", 0.6645, 0.8343, 0.606], ["Ga", 0.5014, 0.0027, 0.605], ["Ga", 0.6651, 0.3333, 0.6011], ["Ga", 0.8333, 0.6657, 0.6042], ["Ga", 0.8363, 0.1716, 0.6022], ["N", 0.1714, 0.6677, 0.588], ["N", 0.3369, 0.0024, 0.5892], ["N", 0.1644, 0.1645, 0.5893], ["N", 0.3325, 0.4999, 0.5899], ["N", 0.5011, 0.8355, 0.5907], ["N", 0.4984, 0.3365, 0.5894], ["N", 0.6672, 0.6708, 0.5904], ["N", 0.8325, 0.9997, 0.5911], ["N", 0.6674, 0.1672, 0.589], ["N", 0.832, 0.501, 0.5885], ["N", 0.0005, 0.8315, 0.5899], ["N", 0.0048, 0.3351, 0.5891], ["Ga", 0.1681, 0.6672, 0.5467], ["Ga", 0.3346, 0.0006, 0.5475], ["Ga", 0.1659, 0.1662, 0.5476], ["Ga", 0.333, 0.4998, 0.5478], ["Ga", 0.5006, 0.8339, 0.5483], ["Ga", 0.4995, 0.3341, 0.5474], ["Ga", 0.6668, 0.6676, 0.5482], ["Ga", 0.8329, 0.9991, 0.5483], ["Ga", 0.6663, 0.1661, 0.5473], ["Ga", 0.8328, 0.5007, 0.547], ["Ga", 0.9997, 0.833, 0.5478], ["Ga", 0.0011, 0.333, 0.5472], ["N", 0.0, 0.5, 0.5337], ["N", 0.1667, 0.8333, 0.5337], ["N", 0.0, 0.0, 0.5337], ["N", 0.1667, 0.3333, 0.5337], ["N", 0.3333, 0.6667, 0.5337], ["N", 0.3333, 0.1667, 0.5337], ["N", 0.5, 0.5, 0.5337], ["N", 0.6667, 0.8333, 0.5337], ["N", 0.5, 0.0, 0.5337], ["N", 0.6667, 0.3333, 0.5337], ["N", 0.8333, 0.6667, 0.5337], ["N", 0.8333, 0.1667, 0.5337], ["Ga", 0.0, 0.5, 0.4917], ["Ga", 0.1667, 0.8333, 0.4917], ["Ga", 0.0, 0.0, 0.4917], ["Ga", 0.1667, 0.3333, 0.4917], ["Ga", 0.3333, 0.6667, 0.4917], ["Ga", 0.3333, 0.1667, 0.4917], ["Ga", 0.5, 0.5, 0.4917], ["Ga", 0.6667, 0.8333, 0.4917], ["Ga", 0.5, 0.0, 0.4917], ["Ga", 0.6667, 0.3333, 0.4917], ["Ga", 0.8333, 0.6667, 0.4917], ["Ga", 0.8333, 0.1667, 0.4917], ["N", 0.1667, 0.6667, 0.4779], ["N", 0.3333, 1.0, 0.4779], ["N", 0.1667, 0.1667, 0.4779], ["N", 0.3333, 0.5, 0.4779], ["N", 0.5, 0.8333, 0.4779], ["N", 0.5, 0.3333, 0.4779], ["N", 0.6667, 0.6667, 0.4779], ["N", 0.8333, 1.0, 0.4779], ["N", 0.6667, 0.1667, 0.4779], ["N", 0.8333, 0.5, 0.4779], ["N", 0.0, 0.8333, 0.4779], ["N", 1.0, 0.3333, 0.4779], ["Ga", 0.1667, 0.6667, 0.4358], ["Ga", 0.3333, 1.0, 0.4358], ["Ga", 0.1667, 0.1667, 0.4358], ["Ga", 0.3333, 0.5, 0.4358], ["Ga", 0.5, 0.8333, 0.4358], ["Ga", 0.5, 0.3333, 0.4358], ["Ga", 0.6667, 0.6667, 0.4358], ["Ga", 0.8333, 1.0, 0.4358], ["Ga", 0.6667, 0.1667, 0.4358], ["Ga", 0.8333, 0.5, 0.4358], ["Ga", 0.0, 0.8333, 0.4358], ["Ga", 1.0, 0.3333, 0.4358], ["N", 0.0, 0.5, 0.422], ["N", 0.1667, 0.8333, 0.422], ["N", 0.0, 0.0, 0.422], ["N", 0.1667, 0.3333, 0.422], ["N", 0.3333, 0.6667, 0.422], ["N", 0.3333, 0.1667, 0.422], ["N", 0.5, 0.5, 0.422], ["N", 0.6667, 0.8333, 0.422], ["N", 0.5, 0.0, 0.422], ["N", 0.6667, 0.3333, 0.422], ["N", 0.8333, 0.6667, 0.422], ["N", 0.8333, 0.1667, 0.422], ["Ga", 0.0, 0.5, 0.38], ["Ga", 0.1667, 0.8333, 0.38], ["Ga", 0.0, 0.0, 0.38], ["Ga", 0.1667, 0.3333, 0.38], ["Ga", 0.3333, 0.6667, 0.38], ["Ga", 0.3333, 0.1667, 0.38], ["Ga", 0.5, 0.5, 0.38], ["Ga", 0.6667, 0.8333, 0.38], ["Ga", 0.5, 0.0, 0.38], ["Ga", 0.6667, 0.3333, 0.38], ["Ga", 0.8333, 0.6667, 0.38], ["Ga", 0.8333, 0.1667, 0.38], ["N", 0.1667, 0.6667, 0.3662], ["N", 0.3333, 1.0, 0.3662], ["N", 0.1667, 0.1667, 0.3662], ["N", 0.3333, 0.5, 0.3662], ["N", 0.5, 0.8333, 0.3662], ["N", 0.5, 0.3333, 0.3662], ["N", 0.6667, 0.6667, 0.3662], ["N", 0.8333, 1.0, 0.3662], ["N", 0.6667, 0.1667, 0.3662], ["N", 0.8333, 0.5, 0.3662], ["N", 0.0, 0.8333, 0.3662], ["N", 1.0, 0.3333, 0.3662], ["H", 0.3333, 1.0, 0.3443], ["H", 0.1667, 0.1667, 0.3443], ["H", 0.3333, 0.5, 0.3443], ["H", 0.5, 0.8333, 0.3443], ["H", 0.6667, 0.6667, 0.3443], ["H", 0.6667, 0.1667, 0.3443], ["H", 0.8333, 0.5, 0.3443], ["H", 0.0, 0.8333, 0.3443], ["H", 1.0, 0.3333, 0.3443], ["Ga", 0.0038, 0.5055, 0.0013], ["Ga", 0.1766, 0.8383, 0.0016], ["Ga", 0.002, 0.0, 0.9996], ["Ga", 0.1678, 0.3343, 0.0007], ["Ga", 0.3373, 0.6675, 0.9999], ["Ga", 0.3366, 0.1651, 0.9998], ["Ga", 0.5, 0.4998, 0.0012], ["Ga", 0.6711, 0.8351, 0.9985], ["Ga", 0.502, 0.0017, 0.9995], ["Ga", 0.6723, 0.3379, 0.0012], ["Ga", 0.8395, 0.6711, 0.0014], ["Ga", 0.8376, 0.1644, 0.0007], ["N", 0.1735, 0.6701, 0.0147], ["N", 0.3402, 0.0043, 0.0147], ["N", 0.1696, 0.1674, 0.0132], ["N", 0.3345, 0.5002, 0.0146], ["N", 0.5042, 0.8361, 0.0127], ["N", 0.5024, 0.3333, 0.0137], ["N", 0.6688, 0.668, 0.0133], ["N", 0.8347, 0.9981, 0.0143], ["N", 0.6704, 0.1684, 0.0133], ["N", 0.8369, 0.5029, 0.0149], ["N", 0.0072, 0.8369, 0.0141], ["N", 0.0011, 0.3347, 0.0135], ["Ga", 0.168, 0.6673, 0.0562], ["Ga", 0.3346, 0.0009, 0.0563], ["Ga", 0.167, 0.1665, 0.0555], ["Ga", 0.3334, 0.5001, 0.0561], ["Ga", 0.5008, 0.8338, 0.0552], ["Ga", 0.5001, 0.3331, 0.0558], ["Ga", 0.667, 0.6673, 0.0556], ["Ga", 0.8332, 0.9992, 0.0559], ["Ga", 0.667, 0.1666, 0.0556], ["Ga", 0.8339, 0.5004, 0.0564], ["Ga", 0.0011, 0.8342, 0.0559], ["Ga", 0.0001, 0.3334, 0.0558], ["N", 0.0, 0.5, 0.0696], ["N", 0.1667, 0.8333, 0.0696], ["N", 0.0, 0.0, 0.0696], ["N", 0.1667, 0.3333, 0.0696], ["N", 0.3333, 0.6667, 0.0696], ["N", 0.3333, 0.1667, 0.0696], ["N", 0.5, 0.5, 0.0696], ["N", 0.6667, 0.8333, 0.0696], ["N", 0.5, 0.0, 0.0696], ["N", 0.6667, 0.3333, 0.0696], ["N", 0.8333, 0.6667, 0.0696], ["N", 0.8333, 0.1667, 0.0696], ["Ga", 0.0, 0.5, 0.1117], ["Ga", 0.1667, 0.8333, 0.1117], ["Ga", 0.0, 0.0, 0.1117], ["Ga", 0.1667, 0.3333, 0.1117], ["Ga", 0.3333, 0.6667, 0.1117], ["Ga", 0.3333, 0.1667, 0.1117], ["Ga", 0.5, 0.5, 0.1117], ["Ga", 0.6667, 0.8333, 0.1117], ["Ga", 0.5, 0.0, 0.1117], ["Ga", 0.6667, 0.3333, 0.1117], ["Ga", 0.8333, 0.6667, 0.1117], ["Ga", 0.8333, 0.1667, 0.1117], ["N", 0.1667, 0.6667, 0.1255], ["N", 0.3333, 1.0, 0.1255], ["N", 0.1667, 0.1667, 0.1255], ["N", 0.3333, 0.5, 0.1255], ["N", 0.5, 0.8333, 0.1255], ["N", 0.5, 0.3333, 0.1255], ["N", 0.6667, 0.6667, 0.1255], ["N", 0.8333, 1.0, 0.1255], ["N", 0.6667, 0.1667, 0.1255], ["N", 0.8333, 0.5, 0.1255], ["N", 0.0, 0.8333, 0.1255], ["N", 1.0, 0.3333, 0.1255], ["Ga", 0.1667, 0.6667, 0.1675], ["Ga", 0.3333, 1.0, 0.1675], ["Ga", 0.1667, 0.1667, 0.1675], ["Ga", 0.3333, 0.5, 0.1675], ["Ga", 0.5, 0.8333, 0.1675], ["Ga", 0.5, 0.3333, 0.1675], ["Ga", 0.6667, 0.6667, 0.1675], ["Ga", 0.8333, 1.0, 0.1675], ["Ga", 0.6667, 0.1667, 0.1675], ["Ga", 0.8333, 0.5, 0.1675], ["Ga", 0.0, 0.8333, 0.1675], ["Ga", 1.0, 0.3333, 0.1675], ["N", 0.0, 0.5, 0.1813], ["N", 0.1667, 0.8333, 0.1813], ["N", 0.0, 0.0, 0.1813], ["N", 0.1667, 0.3333, 0.1813], ["N", 0.3333, 0.6667, 0.1813], ["N", 0.3333, 0.1667, 0.1813], ["N", 0.5, 0.5, 0.1813], ["N", 0.6667, 0.8333, 0.1813], ["N", 0.5, 0.0, 0.1813], ["N", 0.6667, 0.3333, 0.1813], ["N", 0.8333, 0.6667, 0.1813], ["N", 0.8333, 0.1667, 0.1813], ["Ga", 0.0, 0.5, 0.2234], ["Ga", 0.1667, 0.8333, 0.2234], ["Ga", 0.0, 0.0, 0.2234], ["Ga", 0.1667, 0.3333, 0.2234], ["Ga", 0.3333, 0.6667, 0.2234], ["Ga", 0.3333, 0.1667, 0.2234], ["Ga", 0.5, 0.5, 0.2234], ["Ga", 0.6667, 0.8333, 0.2234], ["Ga", 0.5, 0.0, 0.2234], ["Ga", 0.6667, 0.3333, 0.2234], ["Ga", 0.8333, 0.6667, 0.2234], ["Ga", 0.8333, 0.1667, 0.2234], ["N", 0.1667, 0.6667, 0.2372], ["N", 0.3333, 1.0, 0.2372], ["N", 0.1667, 0.1667, 0.2372], ["N", 0.3333, 0.5, 0.2372], ["N", 0.5, 0.8333, 0.2372], ["N", 0.5, 0.3333, 0.2372], ["N", 0.6667, 0.6667, 0.2372], ["N", 0.8333, 1.0, 0.2372], ["N", 0.6667, 0.1667, 0.2372], ["N", 0.8333, 0.5, 0.2372], ["N", 0.0, 0.8333, 0.2372], ["N", 1.0, 0.3333, 0.2372], ["H", 0.3333, 1.0, 0.2591], ["H", 0.1667, 0.1667, 0.2591], ["H", 0.3333, 0.5, 0.2591], ["H", 0.5, 0.8333, 0.2591], ["H", 0.6667, 0.6667, 0.2591], ["H", 0.6667, 0.1667, 0.2591], ["H", 0.8333, 0.5, 0.2591], ["H", 0.0, 0.8333, 0.2591], ["H", 1.0, 0.3333, 0.2591], ["O", 0.3345, 0.1614, 0.9595], ["O", 0.2281, 0.0655, 0.6946], ["Zn", 0.0546, 0.8964, 0.71], ["O", 0.5513, 0.7915, 0.7111], ["Zr", 0.0059, 0.4354, 0.7789], ["O", 0.8675, 0.8551, 0.9018], ["O", 0.0298, 0.4432, 0.6885], ["Zn", 0.8283, 0.8285, 0.6618], ["O", 0.0145, 0.3822, 0.9064], ["O", 0.285, 0.6544, 0.6973], ["Zr", 0.3575, 0.0755, 0.7339], ["O", 0.1724, 0.9051, 0.7422], ["O", 0.7284, 0.086, 0.9074], ["Zr", 0.0322, 0.7181, 0.9388], ["Zr", 0.7427, 0.5179, 0.7723], ["Zn", 0.0458, 0.7446, 0.7602], ["O", 0.842, 0.1952, 0.642], ["O", 0.595, 0.404, 0.8066], ["O", 0.6464, 0.6418, 0.6916], ["Zn", 0.3158, 0.5896, 0.789], ["O", 0.8811, 0.8928, 0.7028], ["Zn", 0.3213, 0.3171, 0.9482], ["O", 0.5436, 0.8037, 0.9006], ["O", 0.3495, 0.4341, 0.8022], ["O", 0.1023, 0.1879, 0.8547], ["O", 0.6206, 0.5846, 0.9141], ["O", 0.3258, 0.5504, 0.9083], ["Zr", 0.6421, 0.4882, 0.667], ["O", 0.2909, 0.9146, 0.8143], ["O", 0.4649, 0.7754, 0.7827], ["O", 0.6667, 0.828, 0.958], ["O", 0.4937, 0.4897, 0.961], ["O", 0.5674, 0.18, 0.8531], ["O", 0.4972, 0.5162, 0.644], ["Zr", 0.8374, 0.0977, 0.7823], ["O", 0.4113, 0.5913, 0.8482], ["O", 0.6605, 0.3376, 0.641], ["O", 0.3485, 0.4617, 0.6942], ["O", 0.5942, 0.445, 0.8618], ["O", 0.7779, 0.1303, 0.6961], ["Zr", 0.7181, 0.2533, 0.7211], ["O", 0.8646, 0.2515, 0.7515], ["Zn", 0.8414, 0.3679, 0.6571], ["Zn", 0.681, 0.5099, 0.9459], ["O", 0.1901, 0.8263, 0.6407], ["O", 0.4882, 0.8807, 0.847], ["O", 0.1734, 0.3455, 0.9605], ["Zn", 0.9098, 0.5858, 0.7123], ["O", 0.5397, 0.1747, 0.9106], ["Zr", 0.9875, 0.5229, 0.882], ["O", 0.0036, 0.519, 0.6387], ["Zn", 0.1722, 0.2933, 0.8207], ["O", 0.3363, 0.2165, 0.7518], ["Zr", 0.1242, 0.7528, 0.827], ["Zr", 0.1507, 0.6569, 0.6663], ["O", 0.6549, 0.3465, 0.7492], ["Zn", 0.4921, 0.1592, 0.6638], ["Zr", 0.4789, 0.9385, 0.8035], ["Zr", 0.3265, 0.0156, 0.9282], ["O", 0.1223, 0.9004, 0.9136], ["O", 0.3473, 0.6508, 0.9604], ["Zn", 0.0043, 0.2591, 0.666], ["O", 0.7032, 0.6642, 0.7984], ["Zn", 0.473, 0.2608, 0.8792], ["O", 0.0523, 0.7324, 0.6911], ["Zr", 0.278, 0.2614, 0.6759], ["O", 0.4768, 0.3172, 0.6846], ["Zn", 0.9819, 0.2426, 0.8768], ["Zr", 0.1802, 0.4519, 0.7136], ["Zr", 0.6976, 0.7423, 0.7309], ["Zr", 0.8704, 0.8161, 0.82], ["Zr", 0.3701, 0.7005, 0.8746], ["O", 0.9103, 0.9887, 0.8031], ["O", 0.5253, 0.1201, 0.7058], ["O", 0.0929, 0.2333, 0.7018], ["Zr", 0.5483, 0.5451, 0.828], ["O", 0.3314, 0.665, 0.6437], ["O", 0.6916, 0.3507, 0.9609], ["O", 0.8058, 0.6529, 0.6437], ["O", 0.5767, 0.5595, 0.7515], ["Zr", 0.6759, 0.1782, 0.941], ["O", 0.503, 0.0285, 0.9594], ["Zn", 0.4243, 0.3931, 0.7664], ["O", 0.3238, 0.1555, 0.6419], ["O", 0.8209, 0.1411, 0.9609], ["Zr", 0.5625, 0.0276, 0.8797], ["O", 0.8369, 0.4266, 0.8], ["O", 0.167, 0.6527, 0.8592], ["O", 0.7581, 0.9484, 0.7497], ["O", 0.6833, 0.0819, 0.805], ["O", 0.9735, 0.7316, 0.7983], ["O", 0.848, 0.6921, 0.742], ["O", 0.1482, 0.6093, 0.8015], ["O", 0.0141, 0.2748, 0.7989], ["Zr", 0.1603, 0.499, 0.9364], ["O", 0.1739, 0.3108, 0.6439], ["Zn", 0.6789, 0.0234, 0.6621], ["O", 0.2933, 0.1483, 0.8969], ["Zr", 0.8475, 0.991, 0.9325], ["O", 0.033, 0.8703, 0.8505], ["O", 0.8719, 0.3354, 0.8591], ["O", 0.4696, 0.0057, 0.7598], ["O", 0.0332, 0.5425, 0.9625], ["O", 0.0056, 0.1235, 0.9066], ["Zr", 0.0854, 0.0249, 0.8837], ["Zn", 0.163, 0.9694, 0.6559], ["Zn", 0.5244, 0.8839, 0.7423], ["O", 0.5194, 0.0204, 0.6445], ["O", 0.1914, 0.4798, 0.7556], ["O", 0.1397, 0.6511, 0.9139], ["O", 0.2038, 0.8572, 0.9621], ["O", 0.8753, 0.5794, 0.9088], ["O", 0.9567, 0.5439, 0.7499], ["O", 0.0001, 0.9809, 0.6441], ["Zn", 0.8925, 0.0677, 0.7139], ["O", 0.6561, 0.8379, 0.6477], ["O", 0.7108, 0.7284, 0.85], ["Zr", 0.5089, 0.6716, 0.933], ["O", 0.7702, 0.4199, 0.693], ["Zr", 0.7703, 0.6598, 0.8846], ["Zr", 0.4644, 0.6609, 0.6755], ["Zr", 0.7242, 0.3701, 0.8369], ["O", 0.8528, 0.6667, 0.962], ["O", 0.3775, 0.9124, 0.8974], ["O", 0.9728, 0.9898, 0.9611], ["O", 0.868, 0.5749, 0.8529]]}, "structure_after_r2scan": {"lattice_angstrom": [[9.567, 5.524, 0.0], [-9.567, 5.524, 0.0], [0.0, 0.0, 46.503]], "sites_fractional": [["Ga", 0.999, 0.5012, 0.5996], ["Ga", 0.168, 0.8305, 0.6014], ["Ga", 0.9971, 0.9965, 0.6044], ["Ga", 0.1664, 0.3299, 0.604], ["Ga", 0.3315, 0.6655, 0.6036], ["Ga", 0.3294, 0.165, 0.6021], ["Ga", 0.4966, 0.5022, 0.6036], ["Ga", 0.6614, 0.8322, 0.606], ["Ga", 0.4986, 0.0011, 0.6048], ["Ga", 0.6625, 0.3316, 0.6012], ["Ga", 0.8301, 0.6635, 0.6043], ["Ga", 0.8332, 0.1697, 0.6023], ["N", 0.1687, 0.6659, 0.588], ["N", 0.3341, 0.0005, 0.5892], ["N", 0.1617, 0.1625, 0.5892], ["N", 0.3299, 0.4984, 0.5898], ["N", 0.4983, 0.8336, 0.5906], ["N", 0.4956, 0.3346, 0.5895], ["N", 0.6646, 0.669, 0.5903], ["N", 0.8297, 0.9981, 0.5911], ["N", 0.665, 0.1658, 0.5889], ["N", 0.8294, 0.4994, 0.5885], ["N", 0.9979, 0.8296, 0.59], ["N", 0.0021, 0.3332, 0.5891], ["Ga", 0.1679, 0.6671, 0.5467], ["Ga", 0.3343, 0.0004, 0.5475], ["Ga", 0.1656, 0.166, 0.5476], ["Ga", 0.3327, 0.4997, 0.5478], ["Ga", 0.5003, 0.8337, 0.5483], ["Ga", 0.4992, 0.3339, 0.5475], ["Ga", 0.6665, 0.6675, 0.5482], ["Ga", 0.8326, 0.999, 0.5484], ["Ga", 0.6661, 0.1661, 0.5474], ["Ga", 0.8325, 0.5006, 0.547], ["Ga", 0.9993, 0.8327, 0.5479], ["Ga", 0.0008, 0.3328, 0.5473], ["N", 0.0, 0.5, 0.5337], ["N", 0.1667, 0.8333, 0.5337], ["N", 0.0, 0.0, 0.5337], ["N", 0.1667, 0.3333, 0.5337], ["N", 0.3333, 0.6667, 0.5337], ["N", 0.3333, 0.1667, 0.5337], ["N", 0.5, 0.5, 0.5337], ["N", 0.6667, 0.8333, 0.5337], ["N", 0.5, 0.0, 0.5337], ["N", 0.6667, 0.3333, 0.5337], ["N", 0.8333, 0.6667, 0.5337], ["N", 0.8333, 0.1667, 0.5337], ["Ga", 0.0, 0.5, 0.4917], ["Ga", 0.1667, 0.8333, 0.4917], ["Ga", 0.0, 0.0, 0.4917], ["Ga", 0.1667, 0.3333, 0.4917], ["Ga", 0.3333, 0.6667, 0.4917], ["Ga", 0.3333, 0.1667, 0.4917], ["Ga", 0.5, 0.5, 0.4917], ["Ga", 0.6667, 0.8333, 0.4917], ["Ga", 0.5, 0.0, 0.4917], ["Ga", 0.6667, 0.3333, 0.4917], ["Ga", 0.8333, 0.6667, 0.4917], ["Ga", 0.8333, 0.1667, 0.4917], ["N", 0.1667, 0.6667, 0.4779], ["N", 0.3333, 1.0, 0.4779], ["N", 0.1667, 0.1667, 0.4779], ["N", 0.3333, 0.5, 0.4779], ["N", 0.5, 0.8333, 0.4779], ["N", 0.5, 0.3333, 0.4779], ["N", 0.6667, 0.6667, 0.4779], ["N", 0.8333, 1.0, 0.4779], ["N", 0.6667, 0.1667, 0.4779], ["N", 0.8333, 0.5, 0.4779], ["N", 0.0, 0.8333, 0.4779], ["N", 1.0, 0.3333, 0.4779], ["Ga", 0.1667, 0.6667, 0.4358], ["Ga", 0.3333, 1.0, 0.4358], ["Ga", 0.1667, 0.1667, 0.4358], ["Ga", 0.3333, 0.5, 0.4358], ["Ga", 0.5, 0.8333, 0.4358], ["Ga", 0.5, 0.3333, 0.4358], ["Ga", 0.6667, 0.6667, 0.4358], ["Ga", 0.8333, 1.0, 0.4358], ["Ga", 0.6667, 0.1667, 0.4358], ["Ga", 0.8333, 0.5, 0.4358], ["Ga", 0.0, 0.8333, 0.4358], ["Ga", 1.0, 0.3333, 0.4358], ["N", 0.0, 0.5, 0.422], ["N", 0.1667, 0.8333, 0.422], ["N", 0.0, 0.0, 0.422], ["N", 0.1667, 0.3333, 0.422], ["N", 0.3333, 0.6667, 0.422], ["N", 0.3333, 0.1667, 0.422], ["N", 0.5, 0.5, 0.422], ["N", 0.6667, 0.8333, 0.422], ["N", 0.5, 0.0, 0.422], ["N", 0.6667, 0.3333, 0.422], ["N", 0.8333, 0.6667, 0.422], ["N", 0.8333, 0.1667, 0.422], ["Ga", 0.0, 0.5, 0.38], ["Ga", 0.1667, 0.8333, 0.38], ["Ga", 0.0, 0.0, 0.38], ["Ga", 0.1667, 0.3333, 0.38], ["Ga", 0.3333, 0.6667, 0.38], ["Ga", 0.3333, 0.1667, 0.38], ["Ga", 0.5, 0.5, 0.38], ["Ga", 0.6667, 0.8333, 0.38], ["Ga", 0.5, 0.0, 0.38], ["Ga", 0.6667, 0.3333, 0.38], ["Ga", 0.8333, 0.6667, 0.38], ["Ga", 0.8333, 0.1667, 0.38], ["N", 0.1667, 0.6667, 0.3662], ["N", 0.3333, 1.0, 0.3662], ["N", 0.1667, 0.1667, 0.3662], ["N", 0.3333, 0.5, 0.3662], ["N", 0.5, 0.8333, 0.3662], ["N", 0.5, 0.3333, 0.3662], ["N", 0.6667, 0.6667, 0.3662], ["N", 0.8333, 1.0, 0.3662], ["N", 0.6667, 0.1667, 0.3662], ["N", 0.8333, 0.5, 0.3662], ["N", 0.0, 0.8333, 0.3662], ["N", 1.0, 0.3333, 0.3662], ["H", 0.3333, 1.0, 0.3443], ["H", 0.1667, 0.1667, 0.3443], ["H", 0.3333, 0.5, 0.3443], ["H", 0.5, 0.8333, 0.3443], ["H", 0.6667, 0.6667, 0.3443], ["H", 0.6667, 0.1667, 0.3443], ["H", 0.8333, 0.5, 0.3443], ["H", 0.0, 0.8333, 0.3443], ["H", 1.0, 0.3333, 0.3443], ["Ga", 0.0023, 0.5044, 0.0013], ["Ga", 0.1742, 0.8371, 0.0014], ["Ga", 0.0003, 0.9994, 0.9994], ["Ga", 0.1666, 0.3334, 0.0007], ["Ga", 0.3358, 0.6666, 0.9996], ["Ga", 0.3348, 0.1641, 0.9995], ["Ga", 0.4988, 0.4995, 0.0011], ["Ga", 0.6691, 0.8343, 0.9983], ["Ga", 0.4997, 0.0003, 0.9997], ["Ga", 0.6707, 0.3371, 0.001], ["Ga", 0.8376, 0.6701, 0.0012], ["Ga", 0.8358, 0.1637, 0.0005], ["N", 0.1722, 0.6695, 0.0145], ["N", 0.3378, 0.0031, 0.0146], ["N", 0.1682, 0.1665, 0.0132], ["N", 0.3333, 0.4997, 0.0145], ["N", 0.5027, 0.835, 0.0127], ["N", 0.5009, 0.3326, 0.0136], ["N", 0.6677, 0.6677, 0.0133], ["N", 0.8331, 0.9974, 0.0142], ["N", 0.6687, 0.1676, 0.0133], ["N", 0.8356, 0.5022, 0.0148], ["N", 0.0053, 0.8361, 0.014], ["N", 0.9999, 0.3339, 0.0135], ["Ga", 0.168, 0.6673, 0.056], ["Ga", 0.3342, 0.0008, 0.0562], ["Ga", 0.1668, 0.1664, 0.0554], ["Ga", 0.3332, 0.5002, 0.0561], ["Ga", 0.5006, 0.8336, 0.0552], ["Ga", 0.4998, 0.333, 0.0557], ["Ga", 0.6668, 0.6673, 0.0555], ["Ga", 0.833, 0.9991, 0.0557], ["Ga", 0.6668, 0.1666, 0.0555], ["Ga", 0.8337, 0.5003, 0.0563], ["Ga", 0.0009, 0.8341, 0.0558], ["Ga", 0.9999, 0.3333, 0.0557], ["N", 0.0, 0.5, 0.0696], ["N", 0.1667, 0.8333, 0.0696], ["N", 0.0, 0.0, 0.0696], ["N", 0.1667, 0.3333, 0.0696], ["N", 0.3333, 0.6667, 0.0696], ["N", 0.3333, 0.1667, 0.0696], ["N", 0.5, 0.5, 0.0696], ["N", 0.6667, 0.8333, 0.0696], ["N", 0.5, 0.0, 0.0696], ["N", 0.6667, 0.3333, 0.0696], ["N", 0.8333, 0.6667, 0.0696], ["N", 0.8333, 0.1667, 0.0696], ["Ga", 0.0, 0.5, 0.1117], ["Ga", 0.1667, 0.8333, 0.1117], ["Ga", 0.0, 0.0, 0.1117], ["Ga", 0.1667, 0.3333, 0.1117], ["Ga", 0.3333, 0.6667, 0.1117], ["Ga", 0.3333, 0.1667, 0.1117], ["Ga", 0.5, 0.5, 0.1117], ["Ga", 0.6667, 0.8333, 0.1117], ["Ga", 0.5, 0.0, 0.1117], ["Ga", 0.6667, 0.3333, 0.1117], ["Ga", 0.8333, 0.6667, 0.1117], ["Ga", 0.8333, 0.1667, 0.1117], ["N", 0.1667, 0.6667, 0.1255], ["N", 0.3333, 1.0, 0.1255], ["N", 0.1667, 0.1667, 0.1255], ["N", 0.3333, 0.5, 0.1255], ["N", 0.5, 0.8333, 0.1255], ["N", 0.5, 0.3333, 0.1255], ["N", 0.6667, 0.6667, 0.1255], ["N", 0.8333, 1.0, 0.1255], ["N", 0.6667, 0.1667, 0.1255], ["N", 0.8333, 0.5, 0.1255], ["N", 0.0, 0.8333, 0.1255], ["N", 1.0, 0.3333, 0.1255], ["Ga", 0.1667, 0.6667, 0.1675], ["Ga", 0.3333, 1.0, 0.1675], ["Ga", 0.1667, 0.1667, 0.1675], ["Ga", 0.3333, 0.5, 0.1675], ["Ga", 0.5, 0.8333, 0.1675], ["Ga", 0.5, 0.3333, 0.1675], ["Ga", 0.6667, 0.6667, 0.1675], ["Ga", 0.8333, 1.0, 0.1675], ["Ga", 0.6667, 0.1667, 0.1675], ["Ga", 0.8333, 0.5, 0.1675], ["Ga", 0.0, 0.8333, 0.1675], ["Ga", 1.0, 0.3333, 0.1675], ["N", 0.0, 0.5, 0.1813], ["N", 0.1667, 0.8333, 0.1813], ["N", 0.0, 0.0, 0.1813], ["N", 0.1667, 0.3333, 0.1813], ["N", 0.3333, 0.6667, 0.1813], ["N", 0.3333, 0.1667, 0.1813], ["N", 0.5, 0.5, 0.1813], ["N", 0.6667, 0.8333, 0.1813], ["N", 0.5, 0.0, 0.1813], ["N", 0.6667, 0.3333, 0.1813], ["N", 0.8333, 0.6667, 0.1813], ["N", 0.8333, 0.1667, 0.1813], ["Ga", 0.0, 0.5, 0.2234], ["Ga", 0.1667, 0.8333, 0.2234], ["Ga", 0.0, 0.0, 0.2234], ["Ga", 0.1667, 0.3333, 0.2234], ["Ga", 0.3333, 0.6667, 0.2234], ["Ga", 0.3333, 0.1667, 0.2234], ["Ga", 0.5, 0.5, 0.2234], ["Ga", 0.6667, 0.8333, 0.2234], ["Ga", 0.5, 0.0, 0.2234], ["Ga", 0.6667, 0.3333, 0.2234], ["Ga", 0.8333, 0.6667, 0.2234], ["Ga", 0.8333, 0.1667, 0.2234], ["N", 0.1667, 0.6667, 0.2372], ["N", 0.3333, 1.0, 0.2372], ["N", 0.1667, 0.1667, 0.2372], ["N", 0.3333, 0.5, 0.2372], ["N", 0.5, 0.8333, 0.2372], ["N", 0.5, 0.3333, 0.2372], ["N", 0.6667, 0.6667, 0.2372], ["N", 0.8333, 1.0, 0.2372], ["N", 0.6667, 0.1667, 0.2372], ["N", 0.8333, 0.5, 0.2372], ["N", 0.0, 0.8333, 0.2372], ["N", 1.0, 0.3333, 0.2372], ["H", 0.3333, 1.0, 0.2591], ["H", 0.1667, 0.1667, 0.2591], ["H", 0.3333, 0.5, 0.2591], ["H", 0.5, 0.8333, 0.2591], ["H", 0.6667, 0.6667, 0.2591], ["H", 0.6667, 0.1667, 0.2591], ["H", 0.8333, 0.5, 0.2591], ["H", 0.0, 0.8333, 0.2591], ["H", 1.0, 0.3333, 0.2591], ["O", 0.3311, 0.1588, 0.9592], ["O", 0.219, 0.0579, 0.6946], ["Zn", 0.0449, 0.889, 0.7103], ["O", 0.5369, 0.7784, 0.7117], ["Zr", 0.9931, 0.4221, 0.7788], ["O", 0.8596, 0.8479, 0.9019], ["O", 0.0185, 0.4334, 0.688], ["Zn", 0.8211, 0.8235, 0.662], ["O", 0.0159, 0.3751, 0.9059], ["O", 0.273, 0.645, 0.6974], ["Zr", 0.3467, 0.0657, 0.7347], ["O", 0.1629, 0.8926, 0.7421], ["O", 0.7205, 0.077, 0.9083], ["Zr", 0.0256, 0.7109, 0.9385], ["Zr", 0.7315, 0.5071, 0.7726], ["Zn", 0.0359, 0.7323, 0.7602], ["O", 0.8354, 0.191, 0.6421], ["O", 0.5854, 0.3933, 0.8069], ["O", 0.6375, 0.6358, 0.6914], ["Zn", 0.3034, 0.5772, 0.7892], ["O", 0.8714, 0.8856, 0.7032], ["Zn", 0.3215, 0.3167, 0.9482], ["O", 0.5375, 0.7981, 0.8998], ["O", 0.3403, 0.4233, 0.8021], ["O", 0.092, 0.1725, 0.8535], ["O", 0.617, 0.5821, 0.9137], ["O", 0.3228, 0.5454, 0.9086], ["Zr", 0.6345, 0.4826, 0.667], ["O", 0.2726, 0.8972, 0.8148], ["O", 0.4497, 0.7651, 0.7835], ["O", 0.6628, 0.8258, 0.9578], ["O", 0.492, 0.4895, 0.9609], ["O", 0.5592, 0.1665, 0.853], ["O", 0.4909, 0.5117, 0.6437], ["Zr", 0.8231, 0.0852, 0.7823], ["O", 0.4009, 0.5797, 0.8482], ["O", 0.6563, 0.3352, 0.6409], ["O", 0.3367, 0.453, 0.6937], ["O", 0.5888, 0.4342, 0.8621], ["O", 0.763, 0.119, 0.6966], ["Zr", 0.706, 0.2434, 0.7212], ["O", 0.852, 0.239, 0.7514], ["Zn", 0.8358, 0.3644, 0.6578], ["Zn", 0.6775, 0.5062, 0.9453], ["O", 0.1835, 0.8214, 0.6408], ["O", 0.4755, 0.8694, 0.8475], ["O", 0.1715, 0.3429, 0.9606], ["Zn", 0.8993, 0.5777, 0.7125], ["O", 0.5329, 0.166, 0.9105], ["Zr", 0.9794, 0.5112, 0.8824], ["O", 0.9972, 0.5145, 0.6386], ["Zn", 0.1619, 0.2774, 0.8194], ["O", 0.3184, 0.204, 0.7523], ["Zr", 0.1053, 0.7339, 0.8272], ["Zr", 0.1421, 0.6514, 0.6663], ["O", 0.6423, 0.3351, 0.7496], ["Zn", 0.4828, 0.1524, 0.6642], ["Zr", 0.4636, 0.9275, 0.8043], ["Zr", 0.3182, 0.0086, 0.928], ["O", 0.1144, 0.8905, 0.9131], ["O", 0.3441, 0.6489, 0.9602], ["Zn", 0.9984, 0.253, 0.6653], ["O", 0.6876, 0.6531, 0.7979], ["Zn", 0.4658, 0.2493, 0.8788], ["O", 0.0413, 0.7243, 0.6909], ["Zr", 0.2681, 0.2532, 0.6758], ["O", 0.4678, 0.312, 0.684], ["Zn", 0.9758, 0.2334, 0.8756], ["Zr", 0.1689, 0.4437, 0.7135], ["Zr", 0.6865, 0.7321, 0.7311], ["Zr", 0.8569, 0.8046, 0.8191], ["Zr", 0.3602, 0.6894, 0.8743], ["O", 0.8995, 0.9774, 0.8021], ["O", 0.5126, 0.1125, 0.706], ["O", 0.082, 0.225, 0.7014], ["Zr", 0.5374, 0.5319, 0.8282], ["O", 0.3243, 0.6602, 0.6436], ["O", 0.6859, 0.3464, 0.9607], ["O", 0.7985, 0.6481, 0.6436], ["O", 0.5654, 0.5471, 0.7509], ["Zr", 0.6687, 0.1723, 0.9413], ["O", 0.4976, 0.0226, 0.9597], ["Zn", 0.4128, 0.3825, 0.7658], ["O", 0.3157, 0.1491, 0.6418], ["O", 0.8175, 0.1398, 0.9609], ["Zr", 0.554, 0.0153, 0.8806], ["O", 0.8245, 0.4121, 0.8], ["O", 0.1567, 0.639, 0.859], ["O", 0.7414, 0.9357, 0.7496], ["O", 0.6696, 0.0692, 0.8052], ["O", 0.9561, 0.7148, 0.7979], ["O", 0.8362, 0.68, 0.7419], ["O", 0.1347, 0.597, 0.8012], ["O", 0.0023, 0.2619, 0.7985], ["Zr", 0.1566, 0.4944, 0.9364], ["O", 0.1683, 0.3055, 0.6435], ["Zn", 0.6708, 0.0174, 0.662], ["O", 0.285, 0.1353, 0.8959], ["Zr", 0.8435, 0.9885, 0.9325], ["O", 0.015, 0.8553, 0.8504], ["O", 0.8632, 0.3228, 0.8596], ["O", 0.4582, 0.9963, 0.7602], ["O", 0.0282, 0.5368, 0.9624], ["O", 0.998, 0.115, 0.9057], ["Zr", 0.0758, 0.0136, 0.8831], ["Zn", 0.1546, 0.9629, 0.6562], ["Zn", 0.5124, 0.8713, 0.7434], ["O", 0.5136, 0.0177, 0.6441], ["O", 0.1794, 0.4683, 0.7555], ["O", 0.132, 0.6428, 0.9136], ["O", 0.196, 0.8524, 0.9618], ["O", 0.8668, 0.5686, 0.9091], ["O", 0.9447, 0.5311, 0.7498], ["O", 0.993, 0.9766, 0.6441], ["Zn", 0.8828, 0.0611, 0.7137], ["O", 0.6496, 0.8334, 0.6476], ["O", 0.7004, 0.7146, 0.8498], ["Zr", 0.5059, 0.6694, 0.9327], ["O", 0.7586, 0.4113, 0.6934], ["Zr", 0.7665, 0.6541, 0.8843], ["Zr", 0.4541, 0.6527, 0.6756], ["Zr", 0.7152, 0.3577, 0.8372], ["O", 0.8481, 0.6637, 0.9619], ["O", 0.3694, 0.903, 0.8986], ["O", 0.9708, 0.9888, 0.9609], ["O", 0.8646, 0.5648, 0.8527]]}, "definitions": "The barrier for holes is the channel's valence edge less the insulator's, and that for electrons is the insulator's conduction edge less the channel's. By our own rule, the glass's valence edge passes over one filled level for every 20 anions, which in oxides usually puts it 0.2 to 0.7 eV under the highest, and with nitrogen can put it further. Its conduction edge passes over up to as many empty levels that are spread over fewer than ten atoms.", "run_times": ["r²SCAN and HSE06 on the channel's crystal (4 atoms): 11 s on 16 vCPUs (Intel Xeon).", "melt, quench and vibrations of the glass with PET-MAD, 6 runs (109 atoms): 2,096 to 2,521 s each on 4 vCPUs (AMD EPYC).", "r²SCAN relaxation of the glass in the DFT code, 6 runs (109 atoms): 171 to 1,187 s each on 16 vCPUs (AMD EPYC, Intel Xeon).", "levels of the glass in the DFT code, once with HSE06 and twice with dielectric-dependent PBE0, 6 runs (109 atoms): 314 to 492 s each on 16 vCPUs (AMD EPYC, Intel Xeon).", "melt and quench of the insulator on the channel with PET-MAD, 10 runs (294 atoms): 824 to 2,091 s each on 16 vCPUs (AMD EPYC, Intel Xeon).", "r²SCAN relaxation of the stack in the DFT code, 10 runs (384 atoms): 339 to 1,074 s each on 16 vCPUs (AMD EPYC, Intel Xeon)."]}